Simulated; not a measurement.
{"formula": "V2P4S13", "space_group": "P-1", "property": "infrared spectrum", "method": {"name": "r²SCAN+rVV10, from the harmonic vibrations at Γ and the Born charges, with those charges from Berry phases, and with the electronic permittivity in HSE06", "program": "dft", "known_error": "In our tests of r²SCAN on 200 measured infrared and Raman lines of 41 crystals, half of the frequencies were within 1.6% and nine in ten within 7%, soft ones worst, but no intensity was compared with a measurement; none of those tests was on a magnet."}, "notes": ["In our tests HSE06's electronic permittivity was 5% below the measured one in MnO, and 7 to 25% below PBEsol+U's in four oxides.", "By symmetry, the optical modes are 57Ag, seen in Raman spectra alone; and 54Au, seen in infrared spectra alone.", "Only a few kinds of bond are examined in naming a mode's motion, so it may also stretch others.", "The lines are at their harmonic, transverse frequencies. Stability away from Γ wasn't calculated. Intensities are areas, averaged over directions and for a mole of the formula as it's written. A relative one has the largest as 100, and is null where symmetry forbids the line. Only the main shares of the kinetic energy are given.", "The remaining notes are on the crystal's structure and ground state.", "Without a U, the gap in r²SCAN+rVV10 of a compound with moments on an open d shell can be several times too narrow.", "r²SCAN+rVV10 can choose the wrong magnetic order, or give one to a crystal that really has none."], "caution": "Some of these results are doubtful; see the notes after them.", "structure": {"cell": {"a": 9.112, "b": 9.717, "c": 11.637, "alpha": 72.34, "beta": 69.34, "gamma": 69.78}, "sites": [["V", "2i", 0.1021, 0.0034, 0.1122], ["V", "2i", 0.3953, 0.4976, 0.3889], ["P", "2i", 0.0027, 0.257, 0.8937], ["P", "2i", 0.2594, 0.4286, 0.2228], ["P", "2i", 0.2761, 0.0659, 0.2523], ["P", "2i", 0.3744, 0.7677, 0.4789], ["S", "2i", 0.0263, 0.1788, 0.7432], ["S", "2i", 0.0363, 0.1344, 0.2849], ["S", "2i", 0.0747, 0.5069, 0.1284], ["S", "2i", 0.1547, 0.8464, 0.9587], ["S", "2i", 0.1739, 0.3904, 0.408], ["S", "2i", 0.1962, 0.7069, 0.456], ["S", "2i", 0.2062, 0.2066, 0.9434], ["S", "2i", 0.3591, 0.999, 0.4155], ["S", "2i", 0.3679, 0.9133, 0.1431], ["S", "2i", 0.3809, 0.7335, 0.6552], ["S", "2i", 0.4006, 0.2339, 0.1472], ["S", "2i", 0.4164, 0.5551, 0.1672], ["S", "2i", 0.4126, 0.3674, 0.612]], "relaxed_in": "r²SCAN+rVV10", "starting_structure": "a measured one from the Crystallography Open Database"}, "values": {"infrared_active_lines": 54, "strongest_line_cm-1": 388, "its_intensity_km_per_mol": 675, "total_intensity_km_per_mol": 6412, "highest_polar_longitudinal_frequency_cm-1": 646, "lines": [{"frequency_cm-1": 44, "symmetry": "Au", "relative_intensity": 0, "raman_active": false, "kinetic_energy": "S 79%", "motion": "turns P₄S₁₃ groups"}, {"frequency_cm-1": 45, "symmetry": "Ag", "relative_intensity": null, "raman_active": true, "kinetic_energy": "S 81%, P 16%"}, {"frequency_cm-1": 56, "symmetry": "Ag", "relative_intensity": null, "raman_active": true, "kinetic_energy": "S 83%, P 16%", "motion": "bends P₄S₁₃ groups"}, {"frequency_cm-1": 62, "symmetry": "Au", "relative_intensity": 0, "raman_active": false, "kinetic_energy": "S 68%, V 20%", "motion": "bends P₄S₁₃ groups"}, {"frequency_cm-1": 65, "symmetry": "Au", "relative_intensity": 0, "raman_active": false, "kinetic_energy": "S 68%, V 21%", "motion": "bends P₄S₁₃ groups"}, {"frequency_cm-1": 71, "symmetry": "Ag", "relative_intensity": null, "raman_active": true, "kinetic_energy": "S 69%, P 19%"}, {"frequency_cm-1": 75, "symmetry": "Au", "relative_intensity": 0, "raman_active": false, "kinetic_energy": "S 81%", "motion": "bends P₄S₁₃ groups"}, {"frequency_cm-1": 77, "symmetry": "Ag", "relative_intensity": null, "raman_active": true, "kinetic_energy": "S 76%", "motion": "bends P₄S₁₃ groups"}, {"frequency_cm-1": 78, "symmetry": "Ag", "relative_intensity": null, "raman_active": true, "kinetic_energy": "S 83%", "motion": "bends P₄S₁₃ groups"}, {"frequency_cm-1": 85, "symmetry": "Ag", "relative_intensity": null, "raman_active": true, "kinetic_energy": "S 73%, P 15%", "motion": "bends P₄S₁₃ groups"}, {"frequency_cm-1": 87, "symmetry": "Au", "relative_intensity": 0, "raman_active": false, "kinetic_energy": "S 70%, V 20%", "motion": "bends P₄S₁₃ groups"}, {"frequency_cm-1": 90, "symmetry": "Ag", "relative_intensity": null, "raman_active": true, "kinetic_energy": "S 70%, V 20%", "motion": "bends P₄S₁₃ groups"}, {"frequency_cm-1": 96, "symmetry": "Au", "relative_intensity": 0, "raman_active": false, "kinetic_energy": "S 83%", "motion": "bends P₄S₁₃ groups"}, {"frequency_cm-1": 99, "symmetry": "Au", "relative_intensity": 0, "raman_active": false, "kinetic_energy": "S 90%", "motion": "bends P₄S₁₃ groups"}, {"frequency_cm-1": 111, "symmetry": "Ag", "relative_intensity": null, "raman_active": true, "kinetic_energy": "S 80%", "motion": "bends P₄S₁₃ groups"}, {"frequency_cm-1": 115, "symmetry": "Au", "relative_intensity": 0, "raman_active": false, "kinetic_energy": "S 87%", "motion": "bends P₄S₁₃ groups"}, {"frequency_cm-1": 116, "symmetry": "Ag", "relative_intensity": null, "raman_active": true, "kinetic_energy": "S 77%", "motion": "bends P₄S₁₃ groups"}, {"frequency_cm-1": 118, "symmetry": "Ag", "relative_intensity": null, "raman_active": true, "kinetic_energy": "S 84%"}, {"frequency_cm-1": 118, "symmetry": "Au", "relative_intensity": 0, "raman_active": false, "kinetic_energy": "S 85%", "motion": "bends P₄S₁₃ groups"}, {"frequency_cm-1": 123, "symmetry": "Ag", "relative_intensity": null, "raman_active": true, "kinetic_energy": "S 74%", "motion": "bends P₄S₁₃ groups"}, {"frequency_cm-1": 125, "symmetry": "Ag", "relative_intensity": null, "raman_active": true, "kinetic_energy": "S 75%", "motion": "bends P₄S₁₃ groups"}, {"frequency_cm-1": 127, "symmetry": "Au", "relative_intensity": 0, "raman_active": false, "kinetic_energy": "S 88%", "motion": "bends P₄S₁₃ groups"}, {"frequency_cm-1": 132, "symmetry": "Au", "relative_intensity": 0, "raman_active": false, "kinetic_energy": "S 76%, P 19%", "motion": "bends P₄S₁₃ groups"}, {"frequency_cm-1": 132, "symmetry": "Ag", "relative_intensity": null, "raman_active": true, "kinetic_energy": "S 64%, V 23%", "motion": "bends P₄S₁₃ groups"}, {"frequency_cm-1": 134, "symmetry": "Ag", "relative_intensity": null, "raman_active": true, "kinetic_energy": "S 79%", "motion": "bends P₄S₁₃ groups"}, {"frequency_cm-1": 136, "symmetry": "Ag", "relative_intensity": null, "raman_active": true, "kinetic_energy": "S 69%, P 16%, V 15%", "motion": "bends P₄S₁₃ groups"}, {"frequency_cm-1": 137, "symmetry": "Au", "relative_intensity": 1, "raman_active": false, "kinetic_energy": "S 71%, V 19%", "motion": "bends P₄S₁₃ groups"}, {"frequency_cm-1": 145, "symmetry": "Au", "relative_intensity": 0, "raman_active": false, "kinetic_energy": "S 80%, P 19%", "motion": "bends P₄S₁₃ groups"}, {"frequency_cm-1": 151, "symmetry": "Ag", "relative_intensity": null, "raman_active": true, "kinetic_energy": "S 81%, P 17%", "motion": "bends P₄S₁₃ groups"}, {"frequency_cm-1": 157, "symmetry": "Au", "relative_intensity": 0, "raman_active": false, "kinetic_energy": "S 90%", "motion": "bends P₄S₁₃ groups"}, {"frequency_cm-1": 164, "symmetry": "Au", "relative_intensity": 0, "raman_active": false, "kinetic_energy": "S 78%, P 20%", "motion": "bends P₄S₁₃ groups"}, {"frequency_cm-1": 166, "symmetry": "Ag", "relative_intensity": null, "raman_active": true, "kinetic_energy": "S 81%", "motion": "bends P₄S₁₃ groups"}, {"frequency_cm-1": 168, "symmetry": "Ag", "relative_intensity": null, "raman_active": true, "kinetic_energy": "S 78%, P 18%", "motion": "bends P₄S₁₃ groups"}, {"frequency_cm-1": 169, "symmetry": "Au", "relative_intensity": 0, "raman_active": false, "kinetic_energy": "S 84%", "motion": "bends P₄S₁₃ groups"}, {"frequency_cm-1": 172, "symmetry": "Ag", "relative_intensity": null, "raman_active": true, "kinetic_energy": "S 69%, P 16%, V 15%", "motion": "bends P₄S₁₃ groups"}, {"frequency_cm-1": 183, "symmetry": "Au", "relative_intensity": 0, "raman_active": false, "kinetic_energy": "S 81%", "motion": "bends P₄S₁₃ groups"}, {"frequency_cm-1": 184, "symmetry": "Ag", "relative_intensity": null, "raman_active": true, "kinetic_energy": "S 80%, P 18%", "motion": "bends P₄S₁₃ groups"}, {"frequency_cm-1": 184, "symmetry": "Au", "relative_intensity": 2, "raman_active": false, "kinetic_energy": "S 81%, P 17%", "motion": "bends P₄S₁₃ groups"}, {"frequency_cm-1": 185, "symmetry": "Ag", "relative_intensity": null, "raman_active": true, "kinetic_energy": "S 85%", "motion": "bends P₄S₁₃ groups"}, {"frequency_cm-1": 192, "symmetry": "Ag", "relative_intensity": null, "raman_active": true, "kinetic_energy": "S 69%, V 15%, P 15%", "motion": "bends P₄S₁₃ groups"}, {"frequency_cm-1": 198, "symmetry": "Au", "relative_intensity": 0, "raman_active": false, "kinetic_energy": "S 69%, P 17%", "motion": "bends P₄S₁₃ groups"}, {"frequency_cm-1": 199, "symmetry": "Ag", "relative_intensity": null, "raman_active": true, "kinetic_energy": "S 60%, V 26%", "motion": "bends P₄S₁₃ groups"}, {"frequency_cm-1": 200, "symmetry": "Au", "relative_intensity": 0, "raman_active": false, "kinetic_energy": "S 65%, P 20%, V 15%", "motion": "bends P₄S₁₃ groups"}, {"frequency_cm-1": 206, "symmetry": "Ag", "relative_intensity": null, "raman_active": true, "kinetic_energy": "S 72%, P 19%", "motion": "bends P₄S₁₃ groups"}, {"frequency_cm-1": 215, "symmetry": "Ag", "relative_intensity": null, "raman_active": true, "kinetic_energy": "S 81%, P 18%", "motion": "bends P₄S₁₃ groups"}, {"frequency_cm-1": 218, "symmetry": "Au", "relative_intensity": 4, "raman_active": false, "kinetic_energy": "S 86%", "motion": "bends P₄S₁₃ groups"}, {"frequency_cm-1": 220, "symmetry": "Au", "relative_intensity": 3, "raman_active": false, "kinetic_energy": "S 58%, V 22%, P 20%", "motion": "bends P₄S₁₃ groups"}, {"frequency_cm-1": 225, "symmetry": "Au", "relative_intensity": 0, "raman_active": false, "kinetic_energy": "S 90%", "motion": "bends P₄S₁₃ groups"}, {"frequency_cm-1": 228, "symmetry": "Ag", "relative_intensity": null, "raman_active": true, "kinetic_energy": "S 71%, V 16%", "motion": "bends P₄S₁₃ groups"}, {"frequency_cm-1": 232, "symmetry": "Au", "relative_intensity": 0, "raman_active": false, "kinetic_energy": "S 79%", "motion": "bends P₄S₁₃ groups"}, {"frequency_cm-1": 235, "symmetry": "Ag", "relative_intensity": null, "raman_active": true, "kinetic_energy": "S 70%, P 16%", "motion": "bends P₄S₁₃ groups"}, {"frequency_cm-1": 241, "symmetry": "Au", "relative_intensity": 17, "raman_active": false, "kinetic_energy": "S 85%", "motion": "bends P₄S₁₃ groups"}, {"frequency_cm-1": 243, "symmetry": "Au", "relative_intensity": 0, "raman_active": false, "kinetic_energy": "S 73%, P 22%", "motion": "bends P₄S₁₃ groups"}, {"frequency_cm-1": 244, "symmetry": "Ag", "relative_intensity": null, "raman_active": true, "kinetic_energy": "S 78%", "motion": "bends P₄S₁₃ groups"}, {"frequency_cm-1": 249, "symmetry": "Au", "relative_intensity": 20, "raman_active": false, "kinetic_energy": "S 73%, P 15%", "motion": "bends P₄S₁₃ groups"}, {"frequency_cm-1": 252, "symmetry": "Ag", "relative_intensity": null, "raman_active": true, "kinetic_energy": "S 87%", "motion": "bends P₄S₁₃ groups"}, {"frequency_cm-1": 255, "symmetry": "Au", "relative_intensity": 1, "raman_active": false, "kinetic_energy": "S 54%, V 25%, P 21%", "motion": "bends P₄S₁₃ groups"}, {"frequency_cm-1": 257, "symmetry": "Ag", "relative_intensity": null, "raman_active": true, "kinetic_energy": "S 88%", "motion": "bends P₄S₁₃ groups"}, {"frequency_cm-1": 262, "symmetry": "Ag", "relative_intensity": null, "raman_active": true, "kinetic_energy": "S 66%, V 18%, P 15%", "motion": "bends P₄S₁₃ groups"}, {"frequency_cm-1": 269, "symmetry": "Ag", "relative_intensity": null, "raman_active": true, "kinetic_energy": "S 78%, P 15%", "motion": "bends P₄S₁₃ groups"}, {"frequency_cm-1": 270, "symmetry": "Ag", "relative_intensity": null, "raman_active": true, "kinetic_energy": "S 57%, V 37%", "motion": "stretches V–S"}, {"frequency_cm-1": 271, "symmetry": "Au", "relative_intensity": 57, "raman_active": false, "kinetic_energy": "S 63%, P 20%, V 17%", "motion": "bends P₄S₁₃ groups"}, {"frequency_cm-1": 272, "symmetry": "Ag", "relative_intensity": null, "raman_active": true, "kinetic_energy": "S 68%, V 25%", "motion": "bends P₄S₁₃ groups"}, {"frequency_cm-1": 272, "symmetry": "Au", "relative_intensity": 60, "raman_active": false, "kinetic_energy": "S 65%, V 29%", "motion": "bends P₄S₁₃ groups"}, {"frequency_cm-1": 277, "symmetry": "Au", "relative_intensity": 20, "raman_active": false, "kinetic_energy": "S 62%, V 24%", "motion": "bends P₄S₁₃ groups"}, {"frequency_cm-1": 278, "symmetry": "Ag", "relative_intensity": null, "raman_active": true, "kinetic_energy": "S 52%, V 45%", "motion": "stretches V–S"}, {"frequency_cm-1": 280, "symmetry": "Au", "relative_intensity": 15, "raman_active": false, "kinetic_energy": "S 68%, V 30%", "motion": "bends P₄S₁₃ groups"}, {"frequency_cm-1": 285, "symmetry": "Au", "relative_intensity": 2, "raman_active": false, "kinetic_energy": "S 51%, V 48%", "motion": "stretches V–S"}, {"frequency_cm-1": 285, "symmetry": "Ag", "relative_intensity": null, "raman_active": true, "kinetic_energy": "S 70%, V 15%", "motion": "bends P₄S₁₃ groups"}, {"frequency_cm-1": 287, "symmetry": "Au", "relative_intensity": 9, "raman_active": false, "kinetic_energy": "S 69%, V 22%", "motion": "bends P₄S₁₃ groups"}, {"frequency_cm-1": 289, "symmetry": "Ag", "relative_intensity": null, "raman_active": true, "kinetic_energy": "S 65%, V 19%, P 15%", "motion": "bends P₄S₁₃ groups"}, {"frequency_cm-1": 291, "symmetry": "Au", "relative_intensity": 21, "raman_active": false, "kinetic_energy": "S 84%", "motion": "bends P₄S₁₃ groups"}, {"frequency_cm-1": 299, "symmetry": "Ag", "relative_intensity": null, "raman_active": true, "kinetic_energy": "S 62%, V 28%", "motion": "bends P₄S₁₃ groups"}, {"frequency_cm-1": 303, "symmetry": "Ag", "relative_intensity": null, "raman_active": true, "kinetic_energy": "S 61%, V 36%", "motion": "bends P₄S₁₃ groups"}, {"frequency_cm-1": 306, "symmetry": "Au", "relative_intensity": 4, "raman_active": false, "kinetic_energy": "S 68%, P 17%", "motion": "bends P₄S₁₃ groups"}, {"frequency_cm-1": 311, "symmetry": "Ag", "relative_intensity": null, "raman_active": true, "kinetic_energy": "S 78%, V 18%", "motion": "bends P₄S₁₃ groups"}, {"frequency_cm-1": 323, "symmetry": "Au", "relative_intensity": 54, "raman_active": false, "kinetic_energy": "S 56%, V 42%", "motion": "stretches V–S"}, {"frequency_cm-1": 327, "symmetry": "Ag", "relative_intensity": null, "raman_active": true, "kinetic_energy": "S 69%, V 29%", "motion": "bends P₄S₁₃ groups"}, {"frequency_cm-1": 338, "symmetry": "Au", "relative_intensity": 51, "raman_active": false, "kinetic_energy": "S 58%, V 40%", "motion": "stretches V–S"}, {"frequency_cm-1": 385, "symmetry": "Au", "relative_intensity": 82, "raman_active": false, "kinetic_energy": "S 81%, P 18%", "motion": "stretches P–S"}, {"frequency_cm-1": 386, "symmetry": "Ag", "relative_intensity": null, "raman_active": true, "kinetic_energy": "S 86%", "motion": "stretches P–S"}, {"frequency_cm-1": 387, "symmetry": "Au", "relative_intensity": 33, "raman_active": false, "kinetic_energy": "S 86%", "motion": "stretches P–S"}, {"frequency_cm-1": 388, "symmetry": "Au", "relative_intensity": 100, "raman_active": false, "kinetic_energy": "S 75%, P 24%", "motion": "stretches P–S antisymmetrically"}, {"frequency_cm-1": 389, "symmetry": "Ag", "relative_intensity": null, "raman_active": true, "kinetic_energy": "S 82%, P 17%", "motion": "stretches P–S"}, {"frequency_cm-1": 394, "symmetry": "Ag", "relative_intensity": null, "raman_active": true, "kinetic_energy": "S 75%, P 23%", "motion": "stretches P–S antisymmetrically"}, {"frequency_cm-1": 409, "symmetry": "Ag", "relative_intensity": null, "raman_active": true, "kinetic_energy": "S 93%", "motion": "stretches P–S"}, {"frequency_cm-1": 411, "symmetry": "Au", "relative_intensity": 0, "raman_active": false, "kinetic_energy": "S 92%", "motion": "stretches P–S"}, {"frequency_cm-1": 421, "symmetry": "Ag", "relative_intensity": null, "raman_active": true, "kinetic_energy": "S 75%, P 25%", "motion": "stretches P–S"}, {"frequency_cm-1": 423, "symmetry": "Au", "relative_intensity": 34, "raman_active": false, "kinetic_energy": "S 77%, P 22%", "motion": "stretches P–S"}, {"frequency_cm-1": 465, "symmetry": "Ag", "relative_intensity": null, "raman_active": true, "kinetic_energy": "P 50%, S 50%", "motion": "stretches P–S"}, {"frequency_cm-1": 466, "symmetry": "Au", "relative_intensity": 3, "raman_active": false, "kinetic_energy": "P 50%, S 49%", "motion": "stretches P–S"}, {"frequency_cm-1": 508, "symmetry": "Au", "relative_intensity": 77, "raman_active": false, "kinetic_energy": "S 55%, P 44%", "motion": "stretches P–S"}, {"frequency_cm-1": 514, "symmetry": "Au", "relative_intensity": 2, "raman_active": false, "kinetic_energy": "P 52%, S 47%", "motion": "stretches P–S"}, {"frequency_cm-1": 516, "symmetry": "Ag", "relative_intensity": null, "raman_active": true, "kinetic_energy": "S 50%, P 50%", "motion": "stretches P–S"}, {"frequency_cm-1": 518, "symmetry": "Ag", "relative_intensity": null, "raman_active": true, "kinetic_energy": "P 53%, S 47%", "motion": "stretches P–S"}, {"frequency_cm-1": 562, "symmetry": "Ag", "relative_intensity": null, "raman_active": true, "kinetic_energy": "P 56%, S 42%", "motion": "stretches P–S antisymmetrically"}, {"frequency_cm-1": 565, "symmetry": "Au", "relative_intensity": 25, "raman_active": false, "kinetic_energy": "P 57%, S 42%", "motion": "stretches P–S"}, {"frequency_cm-1": 565, "symmetry": "Ag", "relative_intensity": null, "raman_active": true, "kinetic_energy": "P 57%, S 42%", "motion": "stretches P–S antisymmetrically"}, {"frequency_cm-1": 568, "symmetry": "Au", "relative_intensity": 42, "raman_active": false, "kinetic_energy": "P 57%, S 42%", "motion": "stretches P–S"}, {"frequency_cm-1": 572, "symmetry": "Au", "relative_intensity": 77, "raman_active": false, "kinetic_energy": "P 57%, S 42%", "motion": "stretches P–S"}, {"frequency_cm-1": 575, "symmetry": "Ag", "relative_intensity": null, "raman_active": true, "kinetic_energy": "P 57%, S 43%", "motion": "stretches P–S"}, {"frequency_cm-1": 583, "symmetry": "Ag", "relative_intensity": null, "raman_active": true, "kinetic_energy": "P 57%, S 42%", "motion": "stretches P–S symmetrically"}, {"frequency_cm-1": 587, "symmetry": "Au", "relative_intensity": 0, "raman_active": false, "kinetic_energy": "P 58%, S 41%", "motion": "stretches P–S"}, {"frequency_cm-1": 617, "symmetry": "Au", "relative_intensity": 86, "raman_active": false, "kinetic_energy": "P 59%, S 41%", "motion": "stretches P–S antisymmetrically"}, {"frequency_cm-1": 619, "symmetry": "Ag", "relative_intensity": null, "raman_active": true, "kinetic_energy": "P 59%, S 39%", "motion": "stretches P–S antisymmetrically"}, {"frequency_cm-1": 621, "symmetry": "Ag", "relative_intensity": null, "raman_active": true, "kinetic_energy": "P 59%, S 39%", "motion": "stretches P–S antisymmetrically"}, {"frequency_cm-1": 624, "symmetry": "Au", "relative_intensity": 5, "raman_active": false, "kinetic_energy": "P 60%, S 40%", "motion": "stretches P–S antisymmetrically"}, {"frequency_cm-1": 628, "symmetry": "Au", "relative_intensity": 6, "raman_active": false, "kinetic_energy": "P 59%, S 41%", "motion": "stretches P–S antisymmetrically"}, {"frequency_cm-1": 630, "symmetry": "Ag", "relative_intensity": null, "raman_active": true, "kinetic_energy": "P 58%, S 41%", "motion": "stretches P–S antisymmetrically"}, {"frequency_cm-1": 641, "symmetry": "Au", "relative_intensity": 29, "raman_active": false, "kinetic_energy": "P 61%, S 38%", "motion": "stretches P–S antisymmetrically"}, {"frequency_cm-1": 647, "symmetry": "Ag", "relative_intensity": null, "raman_active": true, "kinetic_energy": "P 61%, S 39%", "motion": "stretches P–S"}]}, "ground_state": {"method": "r²SCAN+rVV10", "program": "dft", "energy_above_hull_meV_per_atom": 0, "magnetic_order": "ferrimagnetic"}, "notes_on_the_results": {"notes": ["The second strongest line, at 617 cm⁻¹, is 86% as strong as the strongest, so a small error could make them change places.", "The Born charges, as means over directions and each element's atoms, are 2.02 for V, 2.72 for P and −1.15 for S. A line's dipole needn't follow from the mean Born charges, since their principal values run from 0.52 to 3.17 for V, from 0.93 to 4.10 for P and from −2.91 to −0.18 for S.", "The remaining notes are on the crystal's structure and ground state.", "Its opposed V moments are equal, as in an antiferromagnet, and it counts as ferrimagnetic only because no symmetry relates their sites."]}, "run_times": {"this_property": ["r²SCAN+rVV10 finite-difference Γ-point phonons with their ground state (38 atoms, 36 k-points, spin-polarised): 89 min on 16 vCPUs (AMD EPYC).", "r²SCAN+rVV10 single point with Berry-phase polarisation, 115 runs (38 atoms, 4×4×4 k-mesh, spin-polarised): 85 s to 4.3 min each on 16 vCPUs, summing to 4.4 h.", "HSE06 single point (38 atoms, 12 k-points, spin-polarised): 2.6 min on 16 vCPUs (AMD EPYC).", "HSE06 DFPT permittivity and Born charges with their ground state (38 atoms, 12 k-points, further k-points of its own for the field's response, spin-polarised): 64 min on 32 vCPUs (AMD EPYC).", "Together these used 130 vCPU-hours."]}}